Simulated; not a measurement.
{"formula": "Mn3B7O13Cl", "space_group": "F-43c", "property": "effective masses", "method": {"name": "r²SCAN+U without spin–orbit coupling or phonons, as the bare bands' conductivity masses, averaged over each edge's carriers at 300 K", "program": "The DFT code and BoltzTraP2 26.3.1"}, "notes": ["The distance to the next band is the least at one k-point, among the states within 0.1 eV of the edge.", "The masses are averaged over magnetic domains.", "The moments are held in their order, which a real crystal may have lost at 300 K. Another order, even of nearly the same energy, can halve or double a heavy mass.", "These masses can depend strongly on the U, and with the same U two codes differed by a quarter in one of our tests. Real carriers in such a crystal may hop as small polarons, which are left out.", "The remaining notes are on the crystal's structure and ground state.", "In our tests on oxides of divalent Mn or Ni, the gap in r²SCAN with a U was mostly too narrow, by up to 1.8 eV.", "r²SCAN+U can choose the wrong magnetic order, or give one to a crystal that really has none."], "caution": "Some of these results are doubtful; see the notes after them.", "values": {"electron_mass_mₑ": 1.4, "electron_density_of_states_mass_mₑ": 1.3, "effective_density_of_conduction_states_at_300_K_per_cm3": 3.6e+19, "conduction_bottom_at": "Γ", "distance_to_the_next_conduction_band_of_its_spin_eV": 0.36, "hole_mass_mₑ": 32, "hole_density_of_states_mass_mₑ": 19, "effective_density_of_valence_states_at_300_K_per_cm3": 2.1e+21, "valence_top_at": "X", "distance_to_the_next_valence_band_of_its_spin_eV": 0.0}, "structure": {"cell": {"a": 12.251}, "sites": [["Mn", "24c", 0, 0.25, 0.25], ["B", "24d", 0.25, 0, 0], ["B", "32e", 0.0797, 0.0797, 0.0797], ["O", "8a", 0, 0, 0], ["O", "96h", 0.0218, 0.0945, 0.18], ["Cl", "8b", 0.25, 0.25, 0.25]], "relaxed_in": "r²SCAN+U (U = 1.7 eV on Mn)", "starting_structure": "a calculated one from the Materials Cloud three-dimensional crystals database, as copied in the data set Massive Atomic Diversity"}, "ground_state": {"method": "r²SCAN+U", "program": "dft", "energy_above_hull_meV_per_atom": 14, "magnetic_order": "antiferromagnetic"}, "notes_on_the_results": {"notes": ["The remaining notes are on the crystal's structure and ground state.", "The crystal lies 14 meV per atom above another structure of this formula, one from the Materials Project in space group Pca2_1.", "In rougher runs, whose k-points may differ, another magnetic order lies only 1.6 meV per Mn above the one that is given, and has a gap in r²SCAN+U that is about 0.4 eV narrower."], "on_the_method": {"known_error": "We have no test on magnets or on bands as narrow as its holes', whose masses depend strongly on the functional and the U, and whose real carriers often hop as small polarons."}}, "run_times": {"this_property": ["r²SCAN+U single point with band energies, 5 runs (48 atoms, 5×5×5 k-mesh, spin-polarised): from 67 s (bands at 23 k-points) to 7.4 min (bands at 320 k-points) on 16 vCPUs (AMD EPYC), summing to 20 min.", "BoltzTraP2, band interpolation and Boltzmann transport (48 atoms, 14 bands, 166 irreducible k-points): 6 s on 4 vCPUs (AMD EPYC).", "Together these used 5.4 vCPU-hours."]}}